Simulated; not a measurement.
{"formula": "Ag2Cu(NO3)4", "space_group": "P-1", "property": "vacancy", "of": {"defect": "O vacancy", "site": ["O", "2i", 0.1393, 0.215, 0.9223], "charge": 0}, "method": {"name": "r²SCAN supercell, relaxed in a fixed cell", "program": "dft", "known_error": "In 25 pure metals the vacancy's energy was 0.3 eV from the measured one on average and up to 1.1 eV off, and O's in twelve oxides 0.8 eV and up to 1.9; no alloy or metallic compound was checked, and of magnetic compounds only two oxides, whose O vacancies were 0.3 and 0.9 eV too high."}, "notes": ["It is in a ferromagnetic supercell of 114 atoms that repeats every 11.2 Å.", "In the compound the chemical potential of O is at most its element's, and wherever it is lower, the vacancy costs less by as much.", "Only the neutral defect was calculated, though in a crystal with a gap a charged one may cost less.", "An element's sites are numbered in the order in which the structure lists them.", "The remaining notes are on the crystal's structure and ground state.", "r²SCAN can choose the wrong magnetic order, or give one to a crystal that really has none."], "caution": "The crystal's structure or ground state is in some doubt; see the notes after the results.", "values": {"formation_energy_with_its_atom_put_in_its_element_eV": 1.04, "the_same_with_no_atom_moved_eV": 2.07, "element_as": "O₂ molecules", "change_of_net_moment_muB": 0.0}, "structure": {"cell": {"a": 7.549, "b": 8.035, "c": 8.623, "alpha": 66.06, "beta": 87.53, "gamma": 86.49}, "sites": [["Ag", "2i", 0.0552, 0.7965, 0.5321], ["Ag", "2i", 0.4263, 0.291, -0.0137], ["Cu", "1a", 0, 0, 0], ["Cu", "1h", 0.5, 0.5, 0.5], ["N", "2i", 0.0915, 0.3436, 0.778], ["N", "2i", 0.2253, 0.8489, 0.8369], ["N", "2i", 0.2946, 0.4026, 0.2978], ["N", "2i", 0.3975, 0.8664, 0.3085], ["O", "2i", 0.0344, 0.6789, 0.2959], ["O", "2i", 0.0967, 0.9168, 0.7406], ["O", "2i", 0.1393, 0.215, 0.9223], ["O", "2i", 0.1787, 0.4814, 0.7257], ["O", "2i", 0.2183, 0.8588, 0.9814], ["O", "2i", 0.2297, 0.4057, 0.1686], ["O", "2i", 0.2382, 0.311, 0.4436], ["O", "2i", 0.2933, 1.0008, 0.2657], ["O", "2i", 0.3582, 0.728, 0.448], ["O", "2i", 0.3559, 0.7733, 0.7987], ["O", "2i", 0.4294, 0.5005, 0.2831], ["O", "2i", 0.466, 0.1431, 0.7715]], "relaxed_in": "r²SCAN", "starting_structure": "a calculated one from the Materials Project"}, "ground_state": {"method": "r²SCAN", "program": "dft", "energy_above_hull_meV_per_atom": 0, "magnetic_order": "ferromagnetic", "kind_of_order_is_decided_in_this_method": false}, "notes_on_the_results": {"notes": ["Of the sites that DFT relaxed, the cheapest is O3.", "Relaxing moves the nearest atom, N, by 0.28 Å inwards. The distances that shorten by 0.4 Å or more, to under 3.6 Å, are 1 Cu–N from 2.76 to 1.99 Å, 1 Ag–O from 2.85 to 2.36 Å, 1 Ag–O from 3.59 to 2.65 Å, 1 Cu–O from 3.91 to 2.92 Å, 1 N–O from 3.12 to 2.71 Å, 1 N–O from 3.65 to 2.96 Å and 6 more, which may include new bonds. Further out, 1 Ag and 1 O move by 0.8 to 1.0 Å.", "The crystal's gap in r²SCAN is 1.31 eV, and the vacancy leaves no level deep in it, and no free electrons or holes. Its filled levels lie in the valence band or near it, so any electrons that it frees lie that low, which doesn't rule out a deep donor.", "A learned potential (PET-OMat) gave DFT its first guesses, and found no other low minimum by pushing the atoms around this vacancy. From the undistorted crystal, DFT reached the same energy. Also relaxed: O1, 0.01 eV higher (its largest move is O's 0.15 Å); O6, 0.03 eV higher (its largest move is Ag's 0.34 Å and its shortest new contact is Ag–N at 2.63 Å); O4, 0.04 eV higher (its largest move is Ag's 0.63 Å and its shortest new contact is Ag–N at 2.58 Å); O12, 0.05 eV higher; O5, 0.05 eV higher; O11 from its first guess, 0.05 eV higher; O9, 0.07 eV higher; O10, 0.09 eV higher; O2, 0.09 eV higher; O8, 0.10 eV higher; O11 from a pushed guess, 0.16 eV higher; O7, 0.17 eV higher.", "The remaining notes are on the crystal's structure and ground state.", "The magnetic order is undecided, since the lowest states are too close to rank with confidence.", "The gap depends on the order: in r²SCAN and on the same k-points, another state, with opposed spins and no net moment, has a gap that is 0.10 eV wider.", "Without a U, the gap in r²SCAN of a compound with moments on an open d shell can be several times too narrow."]}, "run_times": {"this_property": ["The learned potential PET-OMat, relaxations of a supercell with a vacancy (113 atoms, 12 defect positions): 8.6 min on 16 vCPUs (Intel Xeon).", "r²SCAN relaxation in a fixed cell, 27 runs (6 k-points, spin-polarised): from 77 s (113 atoms, 8 steps) to 6.3 min (113 atoms, 13 steps) on 16 vCPUs, summing to 89 min.", "r²SCAN single point, 25 runs (spin-polarised): from 25 s (38 atoms, 18 k-points) to 2.5 min (113 atoms, 12 k-points) on 16 vCPUs, summing to 33 min.", "Together these used 35 vCPU-hours.", "Its runs, timed or not, include those on the perfect crystal, but not any shared ones behind its element's energy."]}}